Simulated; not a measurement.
{"title": "A matched pair for the selective deposition of HfO₂: Hf(NMe₂)₄, with BuPO₃H₂ as the inhibitor, on oxidised W and on HfO₂", "precursor": "Hf(NMe₂)₄ [tetrakis(dimethylamido)hafnium]", "inhibitor": "BuPO₃H₂ [butylphosphonic acid]", "co-reactant": "H₂O [water]", "series": ["Selective deposition: Hf(NMe₂)₄ [tetrakis(dimethylamido)hafnium], after BuPO₃H₂ [butylphosphonic acid], on two surfaces. The first is each member in turn, and the second is amorphous HfO₂ with 6.7 OH per nm²", "Selective deposition: Hf(NMe₂)₄ [tetrakis(dimethylamido)hafnium], after each inhibitor, on two surfaces. The first is amorphous WO₃ with 4.1 OH per nm² (a model of tungsten's native oxide), and the second is amorphous HfO₂ with 6.7 OH per nm²"], "method": "Plane-wave PAW DFT, on periodic slabs. Learned potentials quenched any glass and proposed the poses and paths, and r²SCAN+rVV10 refined the lowest, so it gives the structures, bond lengths and charges. The other functionals' energies are single points on those structures, with hybrids only where the slab has a gap. A lower pose or path may exist, and only a few sorts of first reaction were searched. On a layer those were up to three sorts at what is left of the surface, and one attack on the inhibitor.", "known_errors": "Such calculations failed our test of whether they predict a measured selectivity. A kinetic rule, which we fixed beforehand, turned their energies into a call of growth on one surface, on the other, or with no selectivity. It was right for 22 of 50 published cases (44%), where always saying “no selectivity” is right for 25. Of the 25 selective cases it got 6 and had 3 backwards, and it called 9 of the other 25 selective. Where all the functionals agreed it was right for 19 of 38. On 24 further cases it got 11, as does that same guess. This tests the slabs, the energies and that rule together, and says nothing of any one energy's accuracy. The simpler comparisons of rates that are given here weren't tested themselves, and neither they nor the methods' agreement should be read as a forecast of whether or where a film grows. Each surface is one small, ideal patch, which is taken to stay as it is. A rate is that of the most reactive site that was found, however scarce, so a face with few such sites can seem as reactive as one with many. Steps, grain boundaries, dirt, later reactions, the precursor's decomposition in the gas and the growth of nuclei are left out, so a ratio of first steps' rates isn't a film's selectivity. This method's transition states missed our check against measurements: r²SCAN+rVV10 put 18 of 19, mostly of small molecules on silicon and metals, lower against the gas than experiments do, and was off by 0.38 eV on average (76% of their mean size, or 3.7 decades in a rate at 250 °C), and rev-vdW-DF2 by 0.30 eV (59%). A second check judged r²SCAN+rVV10's mean errors by pass marks that we fixed beforehand. Its measurements are mostly of small molecules, and its desorptions mostly of weakly bound ones, near 200 K. The 55 free-energy barriers to desorption from metals were 22% off, mostly too high, which passes, but is no better than guessing one value for all (rev-vdW-DF2 was 30% off, mostly too low, and misses). Without Au and Ag r²SCAN+rVV10's error is 32%, which would miss. The 31 on bare oxides and graphite were 18% off, which passes (rev-vdW-DF2 was 29% off, and misses). The 20 prefactors of desorption were 1.5 decades off, mostly too high, which only just passes, but is no better than guessing one value for all. The 16 free-energy barriers to a first reaction on metals were 26% off, mostly too low, which misses (rev-vdW-DF2 was 26% off, mostly too low, and misses). The 14 free-energy barriers to a layer's decomposition on metals were 51% off, mostly too high, which misses, and is no better than guessing one value for all (rev-vdW-DF2 was 50% off, and misses). The worst was four times too high, in a perfect layer that left its fragments no free site, and 3 more layers gave no value. The 10 chances that a precursor reacts at a collision were 4.2 decades off, too high in 8, which misses, and is no better than guessing one value for all (rev-vdW-DF2 was 4.0 decades off, too high in 8, and misses). About half of those references are our estimates from the dose that saturates a face, whereas the calculation is for its best site. The 12 chances that H₂ or CH₄ reacts at a collision with a metal were 1.6 decades off, too high in 12, which passes (rev-vdW-DF2 was 1.0 decades off, too high in 10, and passes). The 43 full layers' densities were 27% off, which misses. On metals the outcome was right for 42 of 43 molecules that react on heating, and 18 of 27 that leave whole, which misses. Another 5 of its slowest cases hadn't ended. No rate was checked for a precursor of Mo, Ru or Hf, on a native oxide, or for any precursor on a layer.", "definitions": "Energies are electronic ones, in eV, with no zero-point term. A binding energy, a top and a reaction energy count from the surface and the molecule apart, and are negative where they lie lower. A reaction's top is its highest saddle, or what stands in for one, and its products may lie higher still. Its barrier is that top above the whole molecule's bound state, as it's given. No barrier was searched between that state and the gas or a path's start, so the desorption barrier is taken as the binding's size. A reaction's values are those of the site where its path was followed, and its product may lie lower at another. A table of the fastest reaction's rates takes each method's own fastest at each temperature. But on a layer each reaction's way in from the gas was followed too, and gives the top where it's the harder step. A layer's loss counts from the intact layer, with any co-reactant apart. It's that of one of the better-held molecules, so a weaker one may go sooner, and the last ones later. A method that has no value for it is given r²SCAN+rVV10's in the fates. Those and the uptakes are a freshly dosed layer's, before any co-reactant. A star marks what is bound to the surface, and ·H a molecule or ligand that has taken up a hydrogen.", "rates": {"about": "Rates are by transition-state theory, from each named method's energies on r²SCAN+rVV10's structures, with a value for each temperature. The spread is the range of the methods' logarithms. rev-vdW-DF2 and optB88-vdW are close kin, so their agreement shows little. Gases are ideal, with their translation, rigid rotation, symmetry number and spin. Calculated vibrations are r²SCAN+rVV10's harmonic ones, of the whole molecule and of the surface's light atoms that it engages. A small imaginary one counts as real, and any under 50 cm⁻¹ is raised to that. Estimated vibrations come from a rule of ours, which turns a gas's rigid motions into soft vibrations and is fitted to calculated ones, so their prefactors are only typical ones. On 919 calculated states, most of them outside that fit, it misses the free energy's thermal part by 12% on average (about 13-fold in a rate at 280 °C), and by far more with bulky ligands, so it's shifted to match a like calculated state where there is one. For a bulky precursor that is bonded or reacting on an insulator's layer, that shift instead comes from fits of ours to how tightly its structure is held, made on about 4,000 calculated states. With each face left out in turn, they miss those states' thermal part by 5% on average (about threefold in a rate at 250 °C). They're less sure in the most crowded states, and at a top that is no saddle. Every site is taken to cover 0.2 nm², to match the calculated one, to ignore its neighbours and to trap each molecule that strikes it while it's empty. Desorption follows from that by detailed balance. “At once” marks a constant over kT/h, about 10¹³ s⁻¹, where this theory fails and no spread is given. A reaction's rate is how fast an unreacted site is converted for good, if that were its only reaction. A product can fall back until its by-product leaves, or until a further step uses it up, which is assumed to take a second. Only the time that a site spends unreacted is counted, so a rate can exceed that step's. A reaction with no barrier, whose product lies below the bound molecule, is taken straight from the gas, with no wait as that molecule, so its rate is an upper limit. A layer's group that leaves as a molecule counts as lost only once it's in the gas. The rate includes the wait for a molecule, so it can't exceed the collisions, and methods that all reach that limit may still differ on the barrier. Tunnelling, other conformers and a weakly bound molecule's free gliding are left out, so the spread isn't the whole error. These are single steps on an ideal face, and not rates of growth.", "celsius": [150, 250, 350], "pressures_Pa": {"precursor": 10, "inhibitor": 100, "co-reactant": 100}}, "surfaces": {"oxidised W": {"is": "amorphous WO₃ with 4.1 OH per nm² (a model of tungsten's native oxide)", "note": "This is one patch of 1.5 nm² of one glass, whose sites differ from each other and from other patches'. All of its W is W(VI), where a real native oxide has lower oxides and the metal beneath it, which can take or give electrons.", "slab's_band_edges_from_the_vacuum_eV": {"r²SCAN+rVV10": {"highest_filled": -8.19, "lowest_empty": -5.36}, "HSE06-D3(BJ)": {"highest_filled": -8.97, "lowest_empty": -5.14}}}, "HfO₂": {"is": "amorphous HfO₂ with 6.7 OH per nm²", "note": "This is one patch of 1.2 nm² of one glass, whose sites differ from each other and from other patches'.", "slab's_band_edges_from_the_vacuum_eV": {"r²SCAN+rVV10": {"highest_filled": -5.69, "lowest_empty": -1.4}, "HSE06-D3(BJ)": {"highest_filled": -6.39, "lowest_empty": -1.07}}}}, "precursor_on_the_clean_surfaces": {"oxidised W": {"cell": "1.46 nm², 105 atoms before the gas, 1×1 k-points and 540 eV", "doubts": ["Some of these results are doubtful; see the notes after them."], "whole_molecule": {"held_by": "1 bond between its Hf and the face's O and 1 bond between its N and the face's W", "shortest_distances_Å": {"its Hf to the face's O": 2.21, "its N to the face's W": 2.15}, "its_most_stretched_bond": "Hf–N, by 12%", "bader_charge_of_the_bound_molecule_e": 0.33, "binding_energy_eV": {"r²SCAN+rVV10": -1.95, "rev-vdW-DF2": -1.63, "optB88-vdW": -2.04, "HSE06-D3(BJ)": -1.67, "spread": "0.41 eV (21%)"}, "vibrations": "calculated", "desorption": {"log10_rate_constant_per_second": {"r²SCAN+rVV10": [0.3, 4.4, 7.1], "rev-vdW-DF2": [4.1, 7.5, 9.7], "optB88-vdW": [-0.8, 3.5, 6.4], "HSE06-D3(BJ)": [3.7, 7.1, 9.5], "spread": [4.9, 4.0, 3.3]}}}, "fastest_reaction_by_r²SCAN+rVV10_at_250_C": {"equation": "Hf(NMe₂)₄ → HfC₈H₂₄N₄(H₂)*, with what it took from the face in brackets", "doubts": ["Some of these results are doubtful; see the notes after them."], "sort": "a reaction in which the face's O–H bond parts", "bader_charge_of_the_gas's_atoms_at_its_end_e": 0.83, "reaction_energy_eV": {"r²SCAN+rVV10": -3.5, "rev-vdW-DF2": -3.1, "optB88-vdW": -3.56, "HSE06-D3(BJ)": -3.72, "ωB97M-V": -3.63, "spread": "0.62 eV (18%)"}, "vibrations": "calculated", "notes_on_the_results": {"doubts": ["No barrier was found on the path to its product, so its rate is an upper limit."]}}, "other_reactions": [{"equation": "Hf(NMe₂)₄ → Hf(NMe₂)₃* + NMe₂*", "doubts": ["Some of these results are doubtful; see the notes after them."], "r²SCAN+rVV10": {"reaction_energy_eV": -2.1}, "notes_on_the_results": {"doubts": ["At 250 °C its product mostly falls back.", "Another proposed path, which might be lower, came to nothing in DFT."]}}, {"equation": "O–H* + Hf(NMe₂)₄ → O–Hf(NMe₂)₃* + HNMe₂, with further changes of bonds", "doubts": ["Some of these results are doubtful; see the notes after them."], "notes_on_the_results": {"doubts": ["Its top is a constrained structure, and no saddle.", "A neighbouring proton served, and at the path's end its group hasn't got the reacting group's own in return.", "Bonds other than its own changed too, and the energies include that."]}}], "notes_on_the_results": {"doubts": ["D3's coefficients for W switch near these structures, by a step of about 0.13 eV for each such atom, so HSE06-D3(BJ)'s values are less sure."]}}, "HfO₂": {"cell": "1.19 nm², 105 atoms before the gas, 1×1 k-points and 540 eV", "doubts": ["Some of these results are doubtful; see the notes after them."], "whole_molecule": {"held_by": "1 bond between its Hf and the face's O, 1 bond between its N and the face's Hf and 1 hydrogen bond between its N and the face's H", "shortest_distances_Å": {"its Hf to the face's O": 2.13, "its N to the face's Hf": 2.33, "its N to the face's H": 1.88}, "its_most_stretched_bond": "Hf–N, by 11%", "bader_charge_of_the_bound_molecule_e": 0.07, "binding_energy_eV": {"r²SCAN+rVV10": -2.19, "rev-vdW-DF2": -1.83, "optB88-vdW": -2.14, "HSE06-D3(BJ)": -2.18, "ωB97M-V": -2.24, "spread": "0.41 eV (19%)"}, "vibrations": "calculated", "desorption": {"log10_rate_constant_per_second": {"r²SCAN+rVV10": [-2.5, 2.2, 5.5], "rev-vdW-DF2": [1.7, 5.7, 8.3], "optB88-vdW": [-1.9, 2.7, 5.9], "HSE06-D3(BJ)": [-2.4, 2.3, 5.5], "ωB97M-V": [-3.2, 1.7, 5.0], "spread": [4.9, 4.0, 3.3]}}}, "fastest_reaction_by_r²SCAN+rVV10_at_250_C": {"equation": "O–H* + Hf(NMe₂)₄ → O–Hf(NMe₂)₃* + HNMe₂", "doubts": ["Some of these results are doubtful; see the notes after them."], "sort": "exchange of its NMe₂ with the face's O–H", "lengths_at_its_top_Å": {"O–H, parting": 1.1, "H–N, forming": 1.5, "Hf–O, forming": 2.56}, "desorption_barrier_of_the_by_product_eV": {"r²SCAN+rVV10": 1.08, "rev-vdW-DF2": 0.94, "optB88-vdW": 1.08, "HSE06-D3(BJ)": 0.92, "ωB97M-V": 1.17, "spread": "0.25 eV (23%)"}, "vibrations": "calculated and estimated", "notes_on_the_results": {"doubts": ["Another proposed path, which might be lower, came to nothing in DFT."]}}, "other_reactions": [{"equation": "Hf(NMe₂)₄ → HfC₈H₂₄N₄(H)*, with what it took from the face in brackets", "no_result": "DFT followed it, but its top, its product or its rate was unsound, so its values are left out. As calculated it wasn't clearly faster than those that are given, though it might be."}, {"equation": "Hf(NMe₂)₄ → Hf(NMe₂)₃* + NMe₂*", "no_result": "DFT followed it, but its top, its product or its rate was unsound, so its values are left out. As calculated it wasn't clearly faster than those that are given, though it might be."}], "notes_on_the_results": {"doubts": ["The face has rearranged under the bound molecule, in that 1 of its Hf–O bonds parted. The binding includes that, and no barrier to it was searched for."]}}}, "inhibitor_on_the_clean_surfaces": {"oxidised W": {"cell": "1.46 nm², 105 atoms before the gas, 1×1 k-points and 540 eV", "doubts": ["Some of these results are doubtful; see the notes after them."], "whole_molecule": {"held_by": "2 hydrogen bonds between its O and the face's H, 2 hydrogen bonds between its H and the face's O and 1 hydrogen bond between its P and the face's H", "shortest_distances_Å": {"its O to the face's H": 1.35, "its H to the face's O": 1.68, "its P to the face's H": 2.57}, "its_most_stretched_bond": "O–H, by 3%", "bader_charge_of_the_bound_molecule_e": 0.07, "binding_energy_eV": {"r²SCAN+rVV10": -1.66, "rev-vdW-DF2": -1.57, "optB88-vdW": -1.75, "HSE06-D3(BJ)": -1.62, "ωB97M-V": -1.56, "spread": "0.19 eV (11%)"}, "vibrations": "calculated", "desorption": {"log10_prefactor_per_second_at_250_C": 19.9, "log10_rate_constant_per_second": {"r²SCAN+rVV10": [0.2, 4.0, 6.5], "rev-vdW-DF2": [1.2, 4.8, 7.2], "optB88-vdW": [-0.9, 3.1, 5.8], "HSE06-D3(BJ)": [0.6, 4.3, 6.8], "ωB97M-V": [1.3, 4.9, 7.3], "spread": [2.2, 1.8, 1.5]}}}, "fastest_reaction_by_r²SCAN+rVV10_at_250_C": {"equation": "OH* + BuPO₃H₂ → O₂P(OH)Bu* + H₂O", "doubts": ["Some of these results are doubtful; see the notes after them."], "sort": "condensation of its O–H with the face's O–H group", "lengths_at_its_top_Å": {"O–H, parting": 1.23, "H–O, forming": 1.18, "W–O, forming": 2.08}, "vibrations": "calculated and estimated", "log10_prefactor_per_second_at_250_C": 12.0, "notes_on_the_results": {"doubts": ["A constrained structure stands in for its transition state, so its rate is rough."]}}, "other_reactions": [{"equation": "BuPO₃H₂ → PC₄H₁₁O₃(H)*, with what it took from the face in brackets", "notes_on_the_results": {"doubts": ["No barrier was found.", "At 250 °C its product mostly falls back."]}}, {"equation": "BuPO₃H₂ → O₂P(OH)Bu* + H*, by O–H scission", "doubts": ["Some of these results are doubtful; see the notes after them."], "notes_on_the_results": {"doubts": ["At 250 °C its product mostly falls back.", "Another proposed path, which might be lower, came to nothing in DFT.", "Its product is only a shoulder just past the saddle, and no settled form of it was found."]}}], "notes_on_the_results": {"doubts": ["D3's coefficients for W switch near these structures, by a step of about 0.13 eV for each such atom, so HSE06-D3(BJ)'s values are less sure."]}}, "HfO₂": {"cell": "1.19 nm², 105 atoms before the gas, 1×1 k-points and 540 eV", "whole_molecule": {"held_by": "1 bond between its O and the face's Hf and 2 hydrogen bonds between its H and the face's O", "shortest_distances_Å": {"its O to the face's Hf": 2.17, "its H to the face's O": 1.44}, "its_most_stretched_bond": "O–H, by 10%", "bader_charge_of_the_bound_molecule_e": -0.06, "binding_energy_eV": {"r²SCAN+rVV10": -2.2, "rev-vdW-DF2": -1.91, "optB88-vdW": -2.15, "HSE06-D3(BJ)": -2.32, "ωB97M-V": -2.15, "spread": "0.41 eV (19%)"}, "vibrations": "calculated", "desorption": {"log10_prefactor_per_second_at_250_C": 20.8, "log10_rate_constant_per_second": {"r²SCAN+rVV10": [-5.4, -0.3, 3.0], "rev-vdW-DF2": [-1.9, 2.5, 5.4], "optB88-vdW": [-4.8, 0.1, 3.4], "HSE06-D3(BJ)": [-6.8, -1.5, 2.1], "ωB97M-V": [-4.7, 0.2, 3.5], "spread": [4.9, 4.0, 3.3]}}}, "fastest_reaction_by_r²SCAN+rVV10_at_250_C": {"equation": "OH* + BuPO₃H₂ → O₂P(OH)Bu* + H₂O", "doubts": ["Some of these results are doubtful; see the notes after them."], "sort": "condensation of its O–H with the face's O–H group", "lengths_at_its_top_Å": {"O–H, parting": 1.61, "H–O, forming": 0.99, "Hf–O, forming": 2.83}, "vibrations": "calculated and estimated", "log10_prefactor_per_second_at_250_C": 12.7, "notes_on_the_results": {"doubts": ["Another proposed path, which might be lower, came to nothing in DFT.", "One of its bonds parts where no saddle was located, so its saddle is that of another stage."]}}, "other_reactions": [{"equation": "BuPO₃H₂ → PC₄H₁₀O₃* + H*", "notes_on_the_results": {"doubts": ["No barrier was found."]}}, {"equation": "BuPO₃H₂ → O₂P(OH)Bu* + H*, by O–H scission", "doubts": ["Some of these results are doubtful; see the notes after them."], "notes_on_the_results": {"doubts": ["At 250 °C its product mostly falls back.", "Another proposed path, which might be lower, came to nothing in DFT."]}}]}}, "inhibitor_layers": {"oxidised W": {"form": "a layer of PC₄H₁₀O₃ from BuPO₃H₂, held by O–W bonds, in place of some of the face's OH (BuPO₃H₂ + OH* → PC₄H₁₀O₃* + H₂O)", "doubts": ["Some of these results are doubtful; see the notes after them."], "molecules_in_the_cell": 2, "molecules_per_nm2": 1.4, "height_Å": 3.4, "bonds_to_the_face": {"O–W": {"for_each_molecule": 1.0, "mean_Å": 1.94}}, "hydrogen_bonds": {"the face's O–H to its O": {"for_each_molecule": 1.5, "mean_Å": 1.56}, "its O–H to the face's O": {"for_each_molecule": 1.0, "mean_Å": 1.88}}, "share_of_the_face_hidden_from_above": 0.56, "widest_opening_from_above_Å": 5.3, "widest_opening_with_one_missing_Å": 8.0, "face's_protons_left_in_the_cell": {"O–H": 4}, "energy_of_adding_the_first_eV": {"r²SCAN+rVV10": -1.2, "rev-vdW-DF2": -1.11, "optB88-vdW": -1.31, "HSE06-D3(BJ)": -1.25, "ωB97M-V": -1.2, "spread": "0.20 eV (17%)"}, "loss_by_heat": {"equation": "C₄H₁₀O₃P* + H* → BuPO₃H₂", "doubts": ["Some of these results are doubtful; see the notes after them."], "note": "In r²SCAN+rVV10 its top is crossed far faster than this, and the rate is set by the escape of what leaves.", "reaction_energy_with_the_by_product_in_the_gas_eV": {"r²SCAN+rVV10": 2.6, "rev-vdW-DF2": 2.37, "optB88-vdW": 2.67, "HSE06-D3(BJ)": 2.63, "ωB97M-V": 2.66, "spread": "0.30 eV (12%)"}, "vibrations": "calculated", "notes_on_the_results": {"doubts": ["D3's coefficients for W switch near these structures, by a step of about 0.13 eV for each such atom, so HSE06-D3(BJ)'s values are less sure."]}}, "loss_by_H₂O": {"equation": "C₄H₁₀O₃P* + H₂O → BuPO₃H₂ + OH*", "doubts": ["Its top is the highest structure on the lowest way through all that DFT's search calculated, and may be no true saddle.", "Where a top has no imaginary vibration, its softest one is taken as the reaction's.", "Some of these results are doubtful; see the notes after them."], "reaction_energy_with_the_by_product_in_the_gas_eV": {"r²SCAN+rVV10": 1.24, "rev-vdW-DF2": 1.16, "optB88-vdW": 1.39, "HSE06-D3(BJ)": 1.31, "ωB97M-V": 1.24, "spread": "0.23 eV (19%)"}, "vibrations": "calculated", "notes_on_the_results": {"doubts": ["An approximate top stands in for its transition state, so its rate is rough.", "Its top has no imaginary vibration among the atoms that were moved, so it's very flat, or needs more of the face to move.", "D3's coefficients for W switch near these structures, by a step of about 0.13 eV for each such atom, so HSE06-D3(BJ)'s values are less sure."]}}, "notes_on_the_results": {"doubts": ["The layer that we call full hides 56% of the face, not counting the face's own groups, and has an opening 5.3 Å wide. One more molecule can be added, and only our criterion on its energy stops the layer there.", "D3's coefficients for W switch near these structures, by a step of about 0.13 eV for each such atom, so HSE06-D3(BJ)'s values are less sure."]}}, "HfO₂": {"form": "a layer of PC₄H₁₀O₃ from BuPO₃H₂, held by O–Hf bonds, in place of some of the face's OH (BuPO₃H₂ + OH* → PC₄H₁₀O₃* + H₂O)", "doubts": ["Some of these results are doubtful; see the notes after them."], "molecules_in_the_cell": 4, "molecules_per_nm2": 3.3, "height_Å": 5.4, "bonds_to_the_face": {"O–Hf": {"for_each_molecule": 2.0, "mean_Å": 2.19}}, "hydrogen_bonds": {"the face's O–H to its O": {"for_each_molecule": 0.5, "mean_Å": 2.08}, "its O–H to the face's O": {"for_each_molecule": 0.5, "mean_Å": 1.73}}, "share_of_the_face_hidden_from_above": 0.93, "widest_opening_from_above_Å": 1.6, "widest_opening_with_one_missing_Å": 3.3, "face's_protons_left_in_the_cell": {"O–H": 4}, "energy_of_adding_the_first_eV": {"r²SCAN+rVV10": -2.15, "rev-vdW-DF2": -1.81, "optB88-vdW": -2.03, "HSE06-D3(BJ)": -2.25, "ωB97M-V": -2.28, "spread": "0.47 eV (22%)"}, "loss_by_heat": {"equation": "C₄H₁₀O₃P* + H* → BuPO₃H₂", "doubts": ["Some of these results are doubtful; see the notes after them."], "note": "In r²SCAN+rVV10 its top is crossed far faster than this, and the rate is set by the escape of what leaves.", "reaction_energy_with_the_by_product_in_the_gas_eV": {"r²SCAN+rVV10": 4.0, "rev-vdW-DF2": 3.52, "optB88-vdW": 3.91, "HSE06-D3(BJ)": 4.0, "ωB97M-V": 4.18, "spread": "0.66 eV (16%)"}, "vibrations": "calculated and estimated", "notes_on_the_results": {"doubts": ["Its top has no imaginary vibration among the atoms that were moved, so it's very flat, or needs more of the face to move.", "The layer is crowded, in that its weakest molecule gains up to 0.8 eV less than a lone one in r²SCAN+rVV10. Any one molecule's loss can relieve that, so a fast loss may only thin the layer."]}}, "loss_by_H₂O": {"equation": "C₄H₁₀O₃P* + H₂O → BuPO₃H₂ + OH*", "doubts": ["Some of these results are doubtful; see the notes after them."], "note": "In r²SCAN+rVV10 its top is crossed far faster than this, and the rate is set by the escape of what leaves.", "reaction_energy_with_the_by_product_adsorbed_eV": {"rev-vdW-DF2": 0.0, "optB88-vdW": -0.08, "HSE06-D3(BJ)": 0.04, "ωB97M-V": -0.06}, "reaction_energy_with_the_by_product_in_the_gas_eV": {"r²SCAN+rVV10": 2.16, "rev-vdW-DF2": 1.96, "optB88-vdW": 2.25, "HSE06-D3(BJ)": 2.34, "ωB97M-V": 2.32, "spread": "0.38 eV (18%)"}, "vibrations": "calculated", "notes_on_the_results": {"doubts": ["Its saddle is very loose, or another motion's.", "This is of H₂O's binding. The face has rearranged under the bound molecule, in that 1 of its Hf–O bonds parted. The binding includes that, and no barrier to it was searched for.", "The layer is crowded, in that its weakest molecule gains up to 0.8 eV less than a lone one in r²SCAN+rVV10. Any one molecule's loss can relieve that, so a fast loss may only thin the layer."]}}, "notes_on_the_results": {"doubts": ["A proton moved as the first molecule relaxed, so that its energy is that of PC₄H₉O₃, and not quite its equation's.", "Its first molecule's energy is -2.15 eV in r²SCAN+rVV10, where the separate calculation of its reactions on the clean face gave -1.65, at another site or in another pose or cell."]}}}, "precursor_on_a_full_layer": {"oxidised W": {"note": "These take the layer as given, though r²SCAN+rVV10 doesn't show it to stay at 350 °C.", "cell": "1.46 nm², with 137 atoms in the slab and its layer, 1×1 k-points and a cutoff of 540 eV", "doubts": ["Some of these results are doubtful; see the notes after them."], "not_searched": ["The clean face's reaction Hf(NMe₂)₄ → Hf(NMe₂)₃* + NMe₂* wasn't searched here."], "whole_molecule": {"held_by": "bonding of its Hf to an inhibitor's O", "shortest_distances_Å": {"its Hf to an inhibitor's O": 2.11}, "height_of_its_Hf_above_the_undisturbed_layer's_highest_heavy_atom_Å": 0.7, "bader_charge_of_the_bound_molecule_e": 0.85, "binding_energy_eV": {"r²SCAN+rVV10": -1.5, "rev-vdW-DF2": -1.3, "optB88-vdW": -1.73, "HSE06-D3(BJ)": -1.15, "spread": "0.58 eV (39%)"}, "vibrations": "estimated", "desorption": {"log10_prefactor_per_second_at_250_C": 20.5, "log10_rate_constant_per_second": {"r²SCAN+rVV10": [3.8, 7.0, 9.2], "rev-vdW-DF2": [6.3, 9.1, 10.9], "optB88-vdW": [1.1, 4.8, 7.3], "HSE06-D3(BJ)": [8.0, 10.4, 12.0], "spread": [6.9, 5.6, 4.7]}}}, "fastest_reaction_by_r²SCAN+rVV10_at_250_C": {"equation": "Hf(NMe₂)₄ → HfC₈H₂₄N₄(H₂)*, with what it took from the face in brackets", "doubts": ["Some of these results are doubtful; see the notes after them."], "sort": "a reaction in which the face's O–H bond parts", "reaction_energy_eV": {"r²SCAN+rVV10": -3.74, "rev-vdW-DF2": -3.24, "optB88-vdW": -3.83, "HSE06-D3(BJ)": -3.45, "spread": "0.59 eV (16%)"}, "vibrations": "estimated", "notes_on_the_results": {"doubts": ["No barrier was found on the path to its product, so its rate is an upper limit.", "That nothing hinders its way from the gas is the learned potential's finding alone.", "Other bonds changed too, or an inhibitor was pushed up, and the energies include that."]}}, "other_reactions": [{"equation": "O–H* + Hf(NMe₂)₄ → O–Hf(NMe₂)₃* + HNMe₂", "doubts": ["Some of these results are doubtful; see the notes after them."], "r²SCAN+rVV10": {"reaction_energy_with_the_by_product_in_the_gas_eV": -1.74}, "notes_on_the_results": {"doubts": ["Its saddle wasn't followed down to the reactants and the products."]}}], "notes_on_the_results": {"doubts": ["D3's coefficients for W switch near these structures, by a step of about 0.13 eV for each such atom, so HSE06-D3(BJ)'s values are less sure."]}}, "HfO₂": {"cell": "1.19 nm², with 169 atoms in the slab and its layer, 1×1 k-points and a cutoff of 540 eV", "not_searched": ["The clean face's reaction Hf(NMe₂)₄ → Hf(NMe₂)₃* + NMe₂* wasn't searched here."], "whole_molecule": {"held_by": "no bond or hydrogen bond, going by distances", "shortest_distances_Å": {"its Hf to an inhibitor's H": 3.25}, "height_of_its_Hf_above_the_undisturbed_layer's_highest_heavy_atom_Å": 2.3, "bader_charge_of_the_bound_molecule_e": 0.03, "binding_energy_eV": {"r²SCAN+rVV10": -0.78, "rev-vdW-DF2": -0.69, "optB88-vdW": -1.05, "HSE06-D3(BJ)": -0.8, "ωB97M-V": -0.87, "spread": "0.36 eV (46%)"}, "vibrations": "estimated", "desorption": {"log10_prefactor_per_second_at_250_C": 19.1, "log10_rate_constant_per_second": {"r²SCAN+rVV10": [11.1, 12.6, "at once"], "rev-vdW-DF2": [12.2, "at once", "at once"], "optB88-vdW": [7.9, 10.1, 11.5], "HSE06-D3(BJ)": [10.9, 12.5, "at once"], "ωB97M-V": [10.0, 11.8, 12.9], "spread": [4.3, null, null]}}}, "other_reactions": [{"equation": "Hf(NMe₂)₄ → HfC₈H₂₄N₄(H)*, with what it took from the face in brackets", "doubts": ["Some of these results are doubtful; see the notes after them."], "r²SCAN+rVV10": {"reaction_energy_eV": 0.15}, "notes_on_the_results": {"doubts": ["At 250 °C its product mostly falls back.", "Its saddle wasn't followed down to the reactants and the products.", "Its product has a HfC₈H₂₅N₄ with no bond to the face or the layer. Whether that would stay wasn't calculated."]}}]}}, "precursor_on_a_layer_with_one_molecule_missing": {"oxidised W": {"note": "These take the layer as given, though r²SCAN+rVV10 doesn't show it to stay at 350 °C.", "cell": "1.46 nm², with 121 atoms in the slab and its layer, 1×1 k-points and a cutoff of 540 eV", "doubts": ["Some of these results are doubtful; see the notes after them."], "not_searched": ["The clean face's reaction Hf(NMe₂)₄ → Hf(NMe₂)₃* + NMe₂* wasn't searched here."], "whole_molecule": {"held_by": "bonding of its Hf to the face's O and bonding of its N to the face's W", "shortest_distances_Å": {"its N to the face's W": 2.26, "its Hf to the face's O": 2.25}, "height_of_its_Hf_above_the_undisturbed_layer's_highest_heavy_atom_Å": -0.8, "bader_charge_of_the_bound_molecule_e": 0.29, "binding_energy_eV": {"r²SCAN+rVV10": -1.66, "rev-vdW-DF2": -1.33, "optB88-vdW": -1.76, "HSE06-D3(BJ)": -1.47, "spread": "0.43 eV (26%)"}, "vibrations": "estimated", "desorption": {"log10_prefactor_per_second_at_250_C": 22.6, "log10_rate_constant_per_second": {"r²SCAN+rVV10": [4.3, 7.8, 10.2], "rev-vdW-DF2": [8.2, 11.0, 12.9], "optB88-vdW": [3.1, 6.8, 9.4], "HSE06-D3(BJ)": [6.6, 9.7, 11.7], "spread": [5.1, 4.2, 3.5]}}}, "fastest_reaction_by_r²SCAN+rVV10_at_250_C": {"equation": "Hf(NMe₂)₄ → HfC₈H₂₄N₄(H₂)*, with what it took from the face in brackets", "doubts": ["Some of these results are doubtful; see the notes after them."], "sort": "a reaction in which the face's O–H bond parts", "reaction_energy_eV": {"r²SCAN+rVV10": -4.31, "rev-vdW-DF2": -3.76, "optB88-vdW": -4.32, "HSE06-D3(BJ)": -4.26, "spread": "0.56 eV (13%)"}, "vibrations": "estimated", "notes_on_the_results": {"doubts": ["No barrier was found on the path to its product, so its rate is an upper limit.", "That nothing hinders its way from the gas is the learned potential's finding alone."]}}, "other_reactions": [{"equation": "[C₄H₉O₃P]H* + Hf(NMe₂)₄ → [C₄H₉O₃P]Hf(NMe₂)₃* + HNMe₂, where the inhibitor's group is in square brackets", "doubts": ["Some of these results are doubtful; see the notes after them."], "r²SCAN+rVV10": {"reaction_energy_with_the_by_product_in_the_gas_eV": -1.83}, "notes_on_the_results": {"doubts": ["No barrier was found.", "That nothing hinders its way from the gas is the learned potential's finding alone."]}}, {"equation": "Hf(NMe₂)₄ → its products* (H–N formed)", "doubts": ["Some of these results are doubtful; see the notes after them."], "r²SCAN+rVV10": {"reaction_energy_eV": -2.34}, "notes_on_the_results": {"doubts": ["No barrier was found.", "At 250 °C its product mostly falls back.", "That nothing hinders its way from the gas is the learned potential's finding alone.", "Other bonds changed too, or an inhibitor was pushed up, and the energies include that."]}}], "notes_on_the_results": {"doubts": ["D3's coefficients for W switch near these structures, by a step of about 0.13 eV for each such atom, so HSE06-D3(BJ)'s values are less sure."]}}, "HfO₂": {"cell": "1.19 nm², with 153 atoms in the slab and its layer, 1×1 k-points and a cutoff of 540 eV", "not_searched": ["The clean face's reaction Hf(NMe₂)₄ → Hf(NMe₂)₃* + NMe₂* wasn't searched here."], "whole_molecule": {"held_by": "hydrogen bonding of its N to an inhibitor's H", "shortest_distances_Å": {"its N to an inhibitor's H": 1.78}, "height_of_its_Hf_above_the_undisturbed_layer's_highest_heavy_atom_Å": -0.7, "bader_charge_of_the_bound_molecule_e": 0.08, "binding_energy_eV": {"r²SCAN+rVV10": -1.02, "rev-vdW-DF2": -0.86, "optB88-vdW": -1.27, "HSE06-D3(BJ)": -1.09, "ωB97M-V": -1.07, "spread": "0.41 eV (40%)"}, "vibrations": "estimated", "desorption": {"log10_prefactor_per_second_at_250_C": 19.1, "log10_rate_constant_per_second": {"r²SCAN+rVV10": [6.9, 9.3, 10.8], "rev-vdW-DF2": [8.8, 10.8, 12.1], "optB88-vdW": [3.9, 6.9, 8.8], "HSE06-D3(BJ)": [6.1, 8.6, 10.3], "ωB97M-V": [6.3, 8.8, 10.4], "spread": [4.9, 3.9, 3.3]}}}, "fastest_reaction_by_r²SCAN+rVV10_at_250_C": {"equation": "O–H* + Hf(NMe₂)₄ → O–Hf(NMe₂)₃* + HNMe₂, where the product has changes beyond this equation (1 more N–H bond formed with the surface's H)", "doubts": ["Some of these results are doubtful; see the notes after them."], "sort": "exchange of its NMe₂ with the face's O–H", "lengths_at_its_top_Å": {"O–H, parting": 1.19, "H–N, forming": 1.33, "Hf–O, forming": 3.29}, "reaction_energy_with_the_by_product_in_the_gas_eV": {"r²SCAN+rVV10": -2.6, "rev-vdW-DF2": -2.26, "optB88-vdW": -2.66, "HSE06-D3(BJ)": -2.59, "ωB97M-V": -2.87, "spread": "0.61 eV (23%)"}, "vibrations": "calculated and estimated", "log10_prefactor_per_second_at_250_C": 8.6, "notes_on_the_results": {"doubts": ["Other bonds changed too, or an inhibitor was pushed up, and the energies include that."]}}, "other_reactions": [{"equation": "Hf(NMe₂)₄ → its products* (H–N formed)", "doubts": ["Some of these results are doubtful; see the notes after them."], "r²SCAN+rVV10": {"reaction_energy_eV": -1.77}, "notes_on_the_results": {"doubts": ["No barrier was found.", "At 250 °C its product mostly falls back.", "That nothing hinders its way from the gas is the learned potential's finding alone.", "Other bonds changed too, or an inhibitor was pushed up, and the energies include that."]}}]}}, "comparison": {"about": "These are calculated steps on ideal slabs, and no forecast of whether or where a film grows, even where the methods agree. A rule that we built on such steps called 22 of 50 published cases of selective deposition rightly (44%), where always saying “no selectivity” gets 25. What follows comes from the same states as the rates above. The precursor's uptake is how often an empty site gains it for at least a second. Where the bound molecule stays that long, every collision is assumed to count, less any that a calculated saddle before that state turns back. Otherwise it's the collisions times the chance of its likeliest reaction that leaves its central atom there. It has a range where a product can fall back or carry that atom off, or where the whole molecule, if it ignored its neighbours, would fill most sites but leaves within a second, as the further step that uses that state up takes a second or no time. Where r²SCAN+rVV10 has a by-product leave within that second, its calculated exit is the further step, and gives no range. By our own criterion the inhibitor stays where a lone molecule takes the layer's form within 100 s at 100 Pa, and then can't return to the gas within a second. A form that loses an H to a metal, or an acidic one to a bare metallic nitride's N or a metal's adsorbed O (whose hop to the metal is assumed), stays instead unless it's over 0.2 eV uphill in free energy, with that H adsorbed or gone as H₂ at 0.1 Pa, and always where we lack the H's energy. The layer is then taken to be complete, unless heat removes one of its molecules, or takes one over the top of a scission on a metal (other than a β hydrogen's), within a second, which may only thin it, and the precursor then has no rate. Nor has it where a form that wouldn't last crosses such a top, or loses one of two fragments other than H, sooner than it returns to the gas. Otherwise, where no form stays the surface is taken to be clean, though a few molecules may still break there, and where only another form does, whose layer wasn't calculated, the precursor has no rate. A layer is full by our own cut-off on what a further molecule gains, and a missing molecule's site is as it was before the inhibitor came. Further bonds, cross-links and reactions of a molecule's leftover ligands are left out, and only a few sorts of loss were searched. A form that has given off a by-product is assumed not to return, though on a hydroxylated oxide it might, by taking a neighbouring OH's proton.", "the_inhibitor's_fate": {"oxidised W": {"r²SCAN+rVV10": ["stays", "stays", "thins or decomposes"], "rev-vdW-DF2": ["stays", "stays", "thins or decomposes"], "optB88-vdW": ["stays", "stays", "thins or decomposes"], "HSE06-D3(BJ)": ["stays", "stays", "thins or decomposes"], "ωB97M-V": ["stays", "stays", "thins or decomposes"]}, "HfO₂": {"r²SCAN+rVV10": ["stays", "stays", "stays"], "rev-vdW-DF2": ["stays", "stays", "stays"], "optB88-vdW": ["stays", "stays", "stays"], "HSE06-D3(BJ)": ["stays", "stays", "stays"], "ωB97M-V": ["stays", "stays", "stays"]}}, "log10_of_the_precursor's_uptake_on_oxidised W_over_that_on_HfO₂": {"without the inhibitor": {"r²SCAN+rVV10": [0.0, 0.0, 0.0], "rev-vdW-DF2": [0.0, 0.0], "optB88-vdW": [0.0, 0.0, 0.0], "HSE06-D3(BJ)": [0.0, 0.0, 0.0]}}, "at_250_C": {"the inhibitor": "By r²SCAN+rVV10, on oxidised W the inhibitor stays, and on HfO₂ it stays. On oxidised W the inhibitor's own barrier is rough, as its top is no saddle. On oxidised W one more molecule would still lower the free energy, by about 0.4 eV, so a real layer may be denser, and may block better. On oxidised W the layer that we call full hides only 56% of the face, not counting any groups of the face's own. On HfO₂ one more molecule would still lower the free energy, by up to 0.8 eV, so a real layer may be denser, and may block better. The film's own surface is like HfO₂, so in this model further doses of the inhibitor would fare on the film as they do there.", "without the inhibitor": "By r²SCAN+rVV10, on oxidised W the precursor is taken up by reacting (Hf(NMe₂)₄ → HfC₈H₂₄N₄(H₂)*, with what it took from the face in brackets), at about 10^4 s⁻¹. On oxidised W DFT didn't search for a barrier on the way to that path's start, so the rate may be too high. On HfO₂ the precursor is taken up by reacting (O–H* + Hf(NMe₂)₄ → O–Hf(NMe₂)₃* + HNMe₂), at about 10^4 s⁻¹. Its calculated uptake is within tenfold on the two by all 4 methods. It's over 1 s⁻¹ on both by all 4 methods."}}}